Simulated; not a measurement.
{"formula": "Mg14CuBi", "space_group": "P-6m2", "property": "plasma frequency and Fermi velocity", "method": {"name": "r²SCAN", "program": "The DFT code and BoltzTraP2 26.3.1", "known_error": "In our tests on 28 metals, its plasma frequencies missed the measured ones by 13% in the median and were mostly too high, most of all in the magnets Fe and FeSn, at 1.7 and 2.6 times the measured."}, "notes": ["BoltzTraP2 interpolated the bands from 2254 irreducible k-points. The sums over the Fermi surface are at 300 K, without spin–orbit coupling. The plasma frequency is Drude's, unscreened. All electrons are taken to have one mean free path λ, which isn't calculated. Correlations that make electrons heavier are left out."], "caution": "The crystal's structure or ground state is in some doubt; see the notes after the results.", "values": {"plasma_frequency_eV": 4.62, "rms_fermi_velocity_1e5_m_per_s": 6.99, "resistivity_times_mean_free_path_1e-16_ohm_m2": 16.9, "lowest_plasma_frequency_eV": 4.42, "highest_plasma_frequency_eV": 5.01, "resistivity_times_mean_free_path_along_best_axis_1e-16_ohm_m2": 15.1, "resistivity_times_mean_free_path_along_worst_axis_1e-16_ohm_m2": 18.0}, "structure": {"cell": {"a": 6.302, "c": 10.214}, "sites": [["Mg", "2g", 0, 0, 0.2518], ["Mg", "3j", 0.8359, 0.1641, 0], ["Mg", "3k", 0.8326, 0.1674, 0.5], ["Mg", "6n", 0.4985, 0.5015, 0.2359], ["Cu", "1c", "1/3", "2/3", 0], ["Bi", "1d", "1/3", "2/3", 0.5]], "relaxed_in": "r²SCAN", "starting_structure": "a calculated one from the Alexandria database"}, "ground_state": {"method": "r²SCAN", "program": "dft", "energy_above_hull_meV_per_atom": 79, "magnetic_order": "none"}, "notes_on_the_results": {"notes": ["The plasma frequency is 4.42 eV in the ab plane and 5.01 along c, with a root mean square of 4.62. On their own k-mesh, these sums have 0.37 states per eV and atom at the Fermi level.", "The resistivity times λ is 18.0 × 10⁻¹⁶ Ω m² in the ab plane and 15.1 along c, with a harmonic mean of 16.9.", "The remaining notes are on the crystal's structure and ground state.", "Learned potentials relaxed some other structures of this formula and put them higher, and DFT didn't calculate them, so one may still be lower."]}, "run_times": {"this_property": ["r²SCAN single point with band energies, 12 runs (16 atoms, 196 k-points): from 8 s (bands at 30 k-points) to 2.0 min (bands at 1,127 k-points) on 16 vCPUs, summing to 11 min.", "BoltzTraP2, band interpolation and Boltzmann transport, 6 runs (16 atoms): from 6 s (9 bands, 30 irreducible k-points) to 46 s (10 bands, 2,254 irreducible k-points) on 4 vCPUs, summing to 93 s.", "Together these used 3.1 vCPU-hours."]}}